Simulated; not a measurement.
{"formula": "MgGaBO4", "space_group": "Cmcm", "property": "Bader charges", "method": {"name": "r²SCAN, with Bader's analysis of the density", "program": "our DFT code", "known_error": "In our tests on over 100 crystals, our DFT code's and VASP's mean charges of an element differed by 0.01 e in the median, and by about 0.3 e at most, in perchlorates, where our DFT code's match a calculation with all the electrons."}, "notes": ["Sites are numbered by element in the order of the structure's list, and are given only where an element's atoms differ by 0.05 e or more.", "A Bader charge is not an oxidation state: in a salt it's usually smaller, and in an alloy it also counts how the atoms share the space.", "Our own script averages the atoms' charges, and gives any maximum of the density on a bond between two like atoms of a non-metal or metalloid to those atoms.", "The remaining notes are on the crystal's structure and ground state.", "The gap in r²SCAN is typically 20 to 30% too narrow, by our tests."], "caution": "The crystal's structure or ground state is in some doubt; see the notes after the results.", "structure": {"cell": {"a": 5.386, "b": 8.219, "c": 5.667}, "sites": [["Mg", "4a", 0, 0, 0], ["Ga", "4c", 0, 0.3483, 0.25], ["B", "4c", 0, 0.6474, 0.25], ["O", "8f", 0, 0.2493, 0.5413], ["O", "8g", 0.2208, 0.5286, 0.25]], "relaxed_in": "r²SCAN", "starting_structure": "a calculated one from the Alexandria database"}, "values": {"mean_charges_e": {"Mg": 1.76, "Ga": 1.94, "B": 2.42, "O": -1.53}, "charges_of_unlike_sites_e": {"O1": -1.5, "O2": -1.56}, "mean_basin_volumes_Å3": {"Mg": 4.5, "Ga": 8.3, "B": 1.2, "O": 12.2}}, "ground_state": {"method": "r²SCAN", "program": "our DFT code", "energy_above_hull_meV_per_atom": 98, "magnetic_order": "none"}, "notes_on_the_results": {"notes": ["The remaining notes are on the crystal's structure and ground state.", "The crystal lies 98 meV per atom above another structure of this formula, one from the Materials Project in space group Pnma."]}, "run_times": {"this_property": ["Our DFT code, r²SCAN single point with Bader charges (14 atoms, 300 k-points): 25 s on 4 vCPUs (Intel Xeon)."]}}